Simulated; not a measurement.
{"formula": "CaSnO2S", "space_group": "P4mm", "property": "relaxed structure and formation energy", "method": {"name": "r²SCAN", "program": "dft", "known_error": "On oxides and halides in our tests, it missed measured formation enthalpies by 0.07 eV per atom and volumes by 1% on average. Its competing phases and elements may have used one too. Put on one zero, their energies agreed within 0.13 meV per atom in nine of ten, but about one magnetic run in fifty ended in another state."}, "notes": ["A learned potential took the relaxation's first steps, and DFT finished it. No distortion of lower symmetry was looked for, except any that an order of spins or orbitals brings, so the crystal may be unstable against one.", "The values with spin–orbit coupling rest on a further run, with no atom moved. All the others leave it out.", "The hull is built from a list of measured and predicted phases of these elements, in the same method. Most of those were relaxed by a learned potential and then loosely by DFT, which in a few left the potential's cell as it was.", "Our list of phases has no other structure of this formula, so none was compared.", "The gap in r²SCAN is typically 20 to 30% too narrow, by our tests."], "values": {"formation_energy_eV_per_atom": -2.084, "energy_above_hull_meV_per_atom": 22, "cohesive_energy_eV_per_atom": 4.88, "band_gap_eV": 1.19, "gap_is_direct": false, "least_direct_gap_eV": 1.26, "density_g_per_cm3": 4.33, "volume_Å3_per_atom": 17.09, "magnetic_order": "none", "formation_energy_with_spin_orbit_eV_per_atom": -2.08, "band_gap_with_spin_orbit_eV": 1.2, "least_direct_gap_with_spin_orbit_eV": 1.24, "dimensions_of_bonding": 3, "is_polar": true, "nearest_neighbours_Å": {"Sn–O": 2.06, "Sn–S": 2.36, "Ca–O": 2.38}, "neighbours": {"Ca": "4 O at 2.38 Å and 4 S at 3.00 Å", "Sn": "4 O at 2.06 Å and 1 S at 2.36 Å [SnO₄S square pyramid]", "O": "2 Sn at 2.06 Å (138° apart) and 2 Ca at 2.38 Å", "S": "1 Sn at 2.36 Å and 4 Ca at 3.00 Å"}, "shortest_distances_of_other_pairs_Å": {"Ca–Sn": 3.46, "Ca–Ca": 3.84, "Sn–Sn": 3.84}, "lowest_mixture_of_other_formulas": [{"formula": "SnO2", "space_group": "P4_2/mnm", "share_of_atoms": 0.6, "formation_energy_eV_per_atom": -1.869, "structure_is_from": "the Materials Project"}, {"formula": "CaS", "space_group": "Fm-3m", "share_of_atoms": 0.4, "formation_energy_eV_per_atom": -2.461, "structure_is_from": "the Materials Project"}], "energy_above_that_mixture_meV_per_atom": 22}, "structure": {"cell": {"a": 3.842, "c": 5.791}, "sites": [["Ca", "1a", 0, 0, 0], ["Sn", "1b", 0.5, 0.5, 0.3708], ["O", "2c", 0.5, 0, 0.2438], ["S", "1b", 0.5, 0.5, 0.7784]], "relaxed_in": "r²SCAN", "before_relaxation": {"source": "a calculated one from the Open Quantum Materials Database", "space_group": "P4mm", "cell": {"a": 3.85, "c": 5.75}, "sites": [["Ca", "1a", 0, 0, 0], ["Sn", "1b", 0.5, 0.5, 0.377], ["O", "2c", 0.5, 0, 0.2446], ["S", "1b", 0.5, 0.5, 0.7873]]}}, "notes_on_the_results": {"notes": ["Through its 4 O and 4 S, Ca shares faces with 4 Ca, edges with 4 Sn, and corners with 4 Ca and 4 Sn. Through its 4 O and 1 S, Sn shares edges with 4 Ca, and corners with 4 Ca and 4 Sn (Sn–O–Sn 138°).", "The formation energy is relative to fcc Ca, grey Sn, O₂ molecules and orthorhombic S₈.", "No moments survive from a start with parallel spins.", "The band gap is indirect, from X to Γ. The least direct gap lies at Γ."]}, "run_times": {"relaxation_and_ground_state": ["The learned potential PET-MAD, first guess at the structure, which DFT may not use (5 atoms): 9 s on 4 vCPUs (AMD EPYC).", "r²SCAN single point, 3 runs (5 atoms): from 6 s (64 k-points) to 9 s (490 k-points) on 4 vCPUs (AMD EPYC), summing to 23 s.", "r²SCAN relaxation (5 atoms, 100 k-points, 6 steps): 10 s on 4 vCPUs (AMD EPYC).", "r²SCAN single point with band energies, 2 runs (5 atoms, 100 k-points): 6 s (bands at 7 k-points) and 11 s (bands at 89 k-points) on 4 vCPUs (AMD EPYC).", "r²SCAN+SOC single point with band energies (5 atoms, 64 k-points, bands at 11 k-points): 12 s on 4 vCPUs (AMD EPYC).", "Together these used 4.7 vCPU-minutes."]}}